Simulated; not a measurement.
{"formula": "La5Si3P", "space_group": "P6_3/mcm", "property": "band gap", "method": {"name": "HSE06, without phonons or spin–orbit coupling", "program": "dft", "known_error": "In our tests HSE06 closed several narrow gaps, of up to 0.3 eV, and an optical one of 0.75 eV. A zero can also be false where the real crystal has a lower symmetry."}, "caution": "The crystal's structure or ground state is in some doubt; see the notes after the results.", "values": {"band_gap_eV": 0.0}, "structure": {"cell": {"a": 9.097, "c": 7.276}, "sites": [["La", "4d", "1/3", "2/3", 0], ["La", "6g", 0.2464, 0, 0.25], ["Si", "6g", 0.5966, 0, 0.25], ["P", "2b", 0, 0, 0]], "relaxed_in": "r²SCAN", "starting_structure": "a guess, made by putting other elements into another crystal's structure, and relaxing or resizing it with learned potentials"}, "ground_state": {"method": "r²SCAN", "program": "dft", "energy_above_hull_meV_per_atom": 98, "band_gap_eV": 0.0, "magnetic_order": "none"}, "notes_on_the_results": {"notes": ["The valence and conduction bands overlap, by at least 0.04 eV.", "The remaining notes are on the crystal's structure and ground state.", "The ground state's bands, in r²SCAN, touch or overlap only slightly, and that functional can close a real gap."]}, "run_times": {"this_property": ["HSE06 single point with band energies (18 atoms, 36 k-points, bands at 4 k-points): 38 s on 16 vCPUs (AMD EPYC)."]}}